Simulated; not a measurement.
{"material": "amorphous SiO₂/largely crystalline HfO₂ with an oxide layer of 75% Ce and 25% Eu", "family": "dipole layers between amorphous silica and largely crystalline hafnia", "design": {"dopant": "Eu", "codopant": "Ce", "share": 75}, "added_cations_1e14_per_cm2": {"Ce": 5.44, "Eu": 1.81}, "method": "Learned potentials made this structure. NEP89 quenched the two films, and PET-MAD relaxed them, and then, with every mass set to 25 u, melted the middle of the stack at 5000 K, held it at 3200 K for 4.5 ps, cooled it to 1400 K in 9 ps and then to 100 K, and relaxed it. r²SCAN in VASP at 420 eV (PAW, Γ point, dipole correction) then relaxed it for up to 12 steps, towards 0.12 eV/Å. Atoms tagged 0 stayed where the potentials put them, and those tagged 2 moved as one body. A threshold shift is the vacuum step of a blank, which is the same stack with a layer of HfO₂, less this stack's. The learned potential is poor for open 4f shells, so it melted Y in place of Eu, and only the DFT relaxation tells the two apart. There Eu is trivalent, with its 4f electrons held in the core, so their levels are left out of the gap. Our DFT code has no PAW file of Eu, Gd or Yb with 4f in the core, so VASP calculated these cells. The undoped ones are our DFT code's.", "check_against_measurements": "This method missed its check: for six elements, differences between mean shifts were 0.32 V off, where 0.25 was allowed and predicting no change gives 0.44. That supports a large change's direction, and not its size. The other quantities are unchecked. No measured shift was compared for Ce. No measured shift was compared for Eu.", "limits": "There is no silicon channel, gate metal or fixed charge, and the layer was put at the interface by hand. The potentials have no explicit long-range electrostatics. PET-MAD's energies favour large dipoles more than r²SCAN's do, so it probably exaggerates differences between layers. The slab's free faces can set its gap. The melt's height is fixed by an assumed volume for each oxide, which the added thickness mostly repeats.", "note": "This is one small glass. Its step scatters from glass to glass by 0.6 to 1.2 V, depending on the layer, so only the mean of many is a prediction. A state's shares are of its weight inside VASP's PAW spheres, and another division would give other shares.", "zero_of_the_shifts": "The blank only adds HfO₂ to HfO₂, which should shift nothing, yet its vacuum step lies 0.26 ± 0.05 V from that of the stack with no layer, for an unknown cause. So the zero of these shifts is unsure by about that much, and those from the blank were mostly more negative than the measured ones.", "threshold_shift_of_all_cells_V": {"mean": -0.483, "standard_error": 0.062, "cells": 123, "mean_from_the_stack_with_no_layer": -0.203}, "r2SCAN": {"vacuum_step_hafnia_less_silica_eV": -0.215, "slab_gap_eV": 1.054, "highest_filled_state_shares": {"Si": 0.0, "O": 0.94, "Hf": 0.06, "Ce": 0.0, "Eu": 0.0}, "lowest_empty_state_shares": {"Si": 0.0, "O": 0.01, "Hf": 0.0, "Ce": 0.99, "Eu": 0.0}, "threshold_shift_V": -1.312, "largest_force_left_eV_per_angstrom": 0.518, "dopants": {"Ce": {"effective_coordination_number": 4.76, "oxygen_bond_angstrom": 2.22, "share_of_its_oxygens_on_Si": 0.26, "share_of_its_oxygens_on_Hf": 0.61}, "Eu": {"effective_coordination_number": 5.59, "oxygen_bond_angstrom": 2.352, "share_of_its_oxygens_on_Si": 0.0, "share_of_its_oxygens_on_Hf": 0.83}}, "Si_O_Si_bridges": 42, "oxygens_on_one_Si": 12, "O_O_bonds": 0}, "structure_from_the_learned_potentials": {"cell_angstrom": [10.5, 10.5, 30.0], "elements": "Si Si O O Si O Si O Si Si O O O O O O Si O O Si O O Si O O O O O Si O O O O Si O O Si Si O O Si O Si Si O O Si Si O O O O O O Si O O O O O O O Si O O Si O Si Si O O Si O O O Hf Hf O Hf Hf O Hf Hf O O O O O O Hf O O O O O O O O O Hf Hf O O O Hf Hf O O O Hf O O O O Hf O Hf O O Hf Hf O Hf Hf Hf Hf O O O O O Hf O Hf O O O O O Hf O O O Hf O O O O Ce O Ce Eu O Ce O O O Eu O O Ce Ce O Ce O O O", "tags": "10101111000111100010000110110000000110011110001110101001110001100001000111221222111212212211122122212112111212222121112212112121112222112121112211111111111111111111111", "positions_angstrom": [[10.472, 5.068, 11.138], [3.743, 7.962, 6.435], [9.234, 9.007, 10.722], [6.683, 7.696, 8.33], [4.239, 7.804, 12.777], [1.212, 7.876, 9.742], [7.688, 9.345, 11.196], [2.663, 5.571, 9.346], [7.82, 4.75, 7.488], [2.595, 2.684, 7.765], [5.491, 1.182, 6.602], [8.894, 1.313, 18.354], [5.486, 6.837, 13.328], [5.523, 1.112, 13.813], [6.596, 9.573, 10.045], [7.615, 5.301, 9.007], [2.109, 6.927, 8.745], [10.08, 1.79, 8.601], [6.308, 6.671, 10.793], [6.416, 6.373, 9.215], [4.412, 10.348, 8.564], [3.906, 3.559, 8.084], [4.159, 0.345, 7.027], [1.197, 2.26, 13.79], [7.598, 0.121, 12.211], [9.396, 4.462, 7.325], [3.539, 6.973, 11.587], [5.236, 0.969, 11.197], [6.806, 7.455, 6.719], [1.114, 6.364, 7.613], [6.284, 1.548, 9.098], [2.072, 2.208, 9.201], [2.573, 7.153, 5.583], [4.028, 4.717, 9.205], [5.128, 5.672, 8.552], [0.064, 3.868, 10.055], [10.067, 7.866, 9.828], [6.64, 1.864, 7.533], [7.368, 5.939, 6.463], [1.474, 5.524, 11.549], [2.013, 2.052, 15.205], [9.965, 4.604, 12.586], [1.062, 1.01, 12.684], [9.496, 8.738, 6.791], [3.752, 9.564, 6.135], [1.523, 3.654, 7.091], [6.325, 1.256, 12.402], [0.55, 2.332, 9.803], [4.093, 4.419, 10.824], [0.493, 5.216, 5.395], [4.284, 5.832, 15.9], [6.892, 3.44, 7.256], [3.176, 4.973, 13.263], [9.544, 8.254, 8.352], [1.056, 6.641, 6.021], [9.737, 6.402, 10.485], [7.621, 8.136, 12.383], [0.537, 1.574, 11.226], [3.296, 7.754, 8.0], [2.926, 1.389, 6.874], [8.011, 1.134, 7.135], [10.404, 0.033, 13.24], [3.076, 5.408, 11.718], [10.473, 7.84, 5.838], [5.292, 7.533, 6.103], [9.605, 1.288, 7.107], [10.063, 10.273, 6.725], [5.515, 0.292, 9.743], [0.107, 3.94, 6.387], [7.954, 8.522, 6.248], [10.096, 2.412, 5.999], [6.811, 6.669, 12.347], [2.755, 0.63, 15.351], [6.824, 7.047, 16.176], [1.857, 4.099, 22.788], [8.577, 0.598, 24.17], [3.049, 5.994, 17.638], [4.576, 7.604, 22.594], [3.33, 0.6, 24.179], [5.991, 2.349, 23.069], [6.145, 9.231, 20.959], [9.881, 0.74, 20.173], [3.946, 10.279, 13.971], [9.828, 4.102, 22.583], [0.825, 2.274, 21.041], [9.827, 0.601, 22.587], [4.626, 2.353, 24.546], [6.512, 0.047, 18.377], [4.576, 0.604, 22.591], [0.744, 5.85, 23.069], [2.504, 0.326, 12.636], [8.453, 2.148, 15.593], [6.21, 5.667, 20.965], [9.825, 7.601, 22.584], [1.856, 7.602, 22.789], [3.23, 2.819, 20.137], [9.874, 2.352, 24.543], [7.434, 9.351, 24.593], [7.434, 5.846, 24.598], [5.169, 9.221, 19.154], [5.991, 9.35, 23.071], [8.924, 9.509, 20.229], [8.25, 9.692, 15.274], [2.184, 2.35, 24.605], [6.954, 1.908, 19.139], [4.733, 4.406, 20.439], [0.681, 5.839, 20.999], [2.185, 9.351, 24.604], [3.122, 5.645, 20.536], [3.329, 7.6, 24.181], [7.106, 0.6, 22.778], [4.576, 4.107, 22.594], [1.856, 0.6, 22.791], [3.451, 8.979, 20.323], [0.744, 2.35, 23.073], [8.518, 6.267, 19.707], [5.096, 7.726, 15.814], [10.258, 3.9, 19.204], [9.876, 9.346, 24.544], [8.58, 7.596, 24.17], [7.782, 8.0, 20.567], [7.433, 2.348, 24.592], [2.522, 0.403, 20.461], [2.041, 7.501, 20.498], [0.743, 9.349, 23.072], [9.162, 9.128, 13.759], [7.106, 4.1, 22.779], [1.063, 9.407, 20.999], [4.804, 4.919, 18.472], [1.102, 2.236, 16.517], [7.103, 7.598, 22.786], [3.329, 4.1, 24.18], [9.875, 5.847, 24.541], [8.579, 4.097, 24.168], [10.252, 7.563, 14.076], [7.026, 2.684, 12.485], [4.626, 5.851, 24.555], [3.931, 0.506, 18.961], [2.183, 5.851, 24.6], [1.535, 4.099, 20.189], [3.253, 3.109, 15.47], [5.905, 2.679, 20.702], [4.628, 9.352, 24.55], [5.989, 5.848, 23.077], [3.473, 8.15, 14.178], [2.192, 4.241, 18.239], [9.798, 4.528, 15.407], [6.661, 7.826, 18.946], [3.517, 2.352, 17.854], [1.705, 6.077, 16.096], [8.41, 3.636, 13.96], [6.876, 0.55, 16.17], [8.454, 2.164, 20.656], [0.842, 5.786, 14.367], [5.571, 2.245, 17.502], [4.834, 9.207, 12.359], [1.168, 0.716, 19.121], [6.799, 5.882, 17.965], [4.367, 7.81, 17.682], [1.827, 7.193, 18.634], [9.707, 3.018, 17.218], [4.902, 4.294, 14.507], [7.652, 3.791, 18.533], [8.572, 4.382, 20.58], [5.202, 9.72, 15.576], [7.508, 5.414, 12.932], [6.651, 4.131, 15.342]]}, "structure_after_r2SCAN": {"cell_angstrom": [10.5, 10.5, 30.0], "elements": "Si Si O O Si O Si O Si Si O O O O O O Si O O Si O O Si O O O O O Si O O O O Si O O Si Si O O Si O Si Si O O Si Si O O O O O O Si O O O O O O O Si O O Si O Si Si O O Si O O O Hf Hf O Hf Hf O Hf Hf O O O O O O Hf O O O O O O O O O Hf Hf O O O Hf Hf O O O Hf O O O O Hf O Hf O O Hf Hf O Hf Hf Hf Hf O O O O O Hf O Hf O O O O O Hf O O O Hf O O O O Ce O Ce Eu O Ce O O O Eu O O Ce Ce O Ce O O O", "tags": "10101111000111100010000110110000000110011110001110101001110001100001000111221222111212212211122122212112111212222121112212112121112222112121112211111111111111111111111", "positions_angstrom": [[10.482, 4.984, 11.137], [3.743, 7.962, 6.435], [9.169, 8.984, 10.719], [6.683, 7.696, 8.33], [4.188, 7.708, 12.628], [1.206, 7.879, 9.74], [7.667, 9.494, 11.251], [2.654, 5.558, 9.34], [7.82, 4.75, 7.488], [2.595, 2.684, 7.765], [5.491, 1.182, 6.602], [8.242, 0.749, 17.973], [5.456, 6.849, 13.261], [5.212, 1.117, 13.724], [6.576, 9.61, 10.071], [7.615, 5.301, 9.007], [2.109, 6.927, 8.745], [10.08, 1.79, 8.601], [6.365, 6.668, 10.801], [6.416, 6.373, 9.215], [4.412, 10.348, 8.564], [3.906, 3.559, 8.084], [4.159, 0.345, 7.027], [0.757, 1.905, 13.703], [7.429, 0.351, 12.149], [9.396, 4.462, 7.325], [3.532, 6.77, 11.504], [5.058, 1.019, 11.126], [6.806, 7.455, 6.719], [1.114, 6.364, 7.613], [6.284, 1.548, 9.098], [2.072, 2.208, 9.201], [2.573, 7.153, 5.583], [4.028, 4.717, 9.205], [5.128, 5.672, 8.552], [0.075, 3.85, 9.989], [10.054, 7.863, 9.84], [6.64, 1.864, 7.533], [7.368, 5.939, 6.463], [1.526, 5.218, 11.638], [1.591, 1.753, 15.098], [9.895, 4.344, 12.487], [0.881, 0.734, 12.514], [9.496, 8.738, 6.791], [3.752, 9.564, 6.135], [1.523, 3.654, 7.091], [6.081, 1.354, 12.361], [0.545, 2.31, 9.781], [4.114, 4.276, 10.766], [0.493, 5.216, 5.395], [4.289, 5.446, 15.961], [6.892, 3.44, 7.256], [3.362, 4.727, 13.256], [9.544, 8.254, 8.352], [1.056, 6.641, 6.021], [9.817, 6.384, 10.542], [7.565, 8.275, 12.423], [0.389, 1.439, 11.122], [3.296, 7.754, 8.0], [2.926, 1.389, 6.874], [8.011, 1.134, 7.135], [10.372, -0.455, 12.948], [3.147, 5.205, 11.743], [10.473, 7.84, 5.838], [5.292, 7.533, 6.103], [9.605, 1.288, 7.107], [10.063, 10.273, 6.725], [5.483, 0.3, 9.737], [0.107, 3.94, 6.387], [7.954, 8.522, 6.248], [10.096, 2.412, 5.999], [6.822, 6.742, 12.373], [2.581, 0.477, 15.178], [6.465, 7.161, 16.087], [1.257, 3.722, 22.566], [7.977, 0.221, 23.948], [2.652, 5.746, 17.682], [3.975, 7.227, 22.372], [2.73, 0.223, 23.957], [5.391, 1.973, 22.847], [5.521, 8.847, 20.766], [9.242, 0.134, 20.009], [3.805, 10.153, 13.812], [9.228, 3.725, 22.362], [0.337, 1.864, 20.821], [9.226, 0.224, 22.365], [4.026, 1.977, 24.324], [5.881, -0.355, 18.194], [3.976, 0.227, 22.37], [0.144, 5.473, 22.847], [2.393, 0.238, 12.467], [8.099, 1.817, 15.352], [5.654, 5.364, 20.796], [9.225, 7.224, 22.362], [1.256, 7.225, 22.567], [2.705, 2.566, 19.963], [9.274, 1.976, 24.322], [6.834, 8.974, 24.371], [6.834, 5.469, 24.376], [4.53, 8.878, 19.005], [5.391, 8.973, 22.849], [8.23, 8.968, 19.964], [8.667, 9.096, 15.238], [1.583, 1.974, 24.383], [6.389, 1.51, 18.798], [4.204, 4.095, 20.25], [0.187, 5.465, 20.785], [1.584, 8.974, 24.382], [2.636, 5.445, 20.07], [2.728, 7.224, 23.959], [6.506, 0.223, 22.556], [3.976, 3.731, 22.372], [1.256, 0.224, 22.569], [2.767, 8.684, 20.132], [0.143, 1.973, 22.851], [7.898, 5.799, 19.49], [4.666, 7.513, 15.65], [9.73, 3.474, 19.032], [9.275, 8.97, 24.322], [7.98, 7.22, 23.948], [7.039, 7.471, 20.362], [6.833, 1.971, 24.37], [1.837, 0.106, 20.254], [1.368, 7.203, 20.262], [0.142, 8.973, 22.85], [9.41, 8.497, 13.643], [6.506, 3.723, 22.557], [0.351, 9.088, 20.782], [4.357, 4.458, 18.292], [0.73, 1.711, 16.457], [6.503, 7.221, 22.564], [2.728, 3.723, 23.958], [9.275, 5.471, 24.319], [7.979, 3.721, 23.946], [10.576, 6.985, 13.779], [6.58, 2.872, 12.593], [4.026, 5.474, 24.334], [3.333, 0.238, 18.851], [1.583, 5.474, 24.378], [0.992, 3.752, 19.976], [2.595, 3.06, 15.309], [5.429, 2.427, 20.351], [4.028, 8.976, 24.328], [5.389, 5.471, 22.855], [3.295, 7.994, 13.962], [1.654, 3.94, 18.038], [9.706, 4.112, 15.358], [5.891, 7.332, 18.8], [3.054, 2.086, 17.711], [1.726, 5.931, 15.94], [8.235, 3.608, 13.885], [7.051, -0.253, 16.113], [7.887, 1.633, 20.317], [0.97, 5.137, 14.309], [5.054, 1.971, 17.145], [4.695, 9.143, 12.191], [0.464, 0.283, 18.907], [6.368, 5.461, 17.517], [3.748, 7.615, 17.454], [1.203, 6.899, 18.413], [9.287, 2.538, 17.07], [4.729, 3.712, 14.762], [7.233, 3.318, 18.209], [7.948, 3.892, 20.331], [5.024, 9.467, 15.314], [7.774, 5.695, 13.027], [6.614, 4.222, 15.39]]}, "run_times": ["melt and quench of 2 cells with the learned potential PET-MAD, 64 runs (167 atoms): 2,068 to 5,262 s each on 4 vCPUs (AMD EPYC, Intel Xeon).", "r²SCAN relaxation in VASP, 128 runs (167 atoms): 1,281 to 13,931 s each on 16 vCPUs (AMD EPYC, Intel Xeon).", "HSE06 single point in VASP, 4 runs (167 atoms): 1,666 to 3,541 s each on 16 vCPUs (AMD EPYC, Intel Xeon)."]}